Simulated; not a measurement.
{"material": "amorphous Sb₁₇Se₇₃S₁₀", "family": "selector and phase-change alloys", "design": {"base": "Se", "second": "Sb", "second_percent": 17, "third": "S", "third_percent": 10, "fourth": null, "fourth_percent": 0}, "nominal_atomic_percent": {"S": 10.0, "Sb": 17.0, "Se": 73.0}, "method": "One cell of this glass. A learned potential (a NEP) made a melt of about 100 atoms at 1400 K. The DFT code then cooled it on r²SCAN+rVV10's own forces, from 1200 to 300 K at 14 K/ps under 0.3 GPa, at Γ, with large-core PAW datasets, a cutoff of 300 eV, a smearing of 0.15 eV, steps of 7 fs and a loose convergence of the electrons. It then relaxed the atoms and the volume at 0 K, with its usual datasets. One cell's values scatter about the glass's. The load was chosen to bring six trial glasses near their measured densities when a learned potential cooled them. So fast a quench leaves more disorder than a real glass has, and the composition may really crystallise or unmix. The DFT code calculated the cells in r²SCAN+rVV10 at Γ, without spin. A cell counts as relaxed if no force is over 0.15 eV/Å. A learned potential proposes how the ions follow a strain or a field, and directions in which it slides are pinned. That can leave one cell's modulus a fifth too high. The moduli are Voigt's averages, an upper bound. Neighbours are counted within 0.4 Å of the sum of their covalent radii but not across four-membered rings, and their means are over the atoms. The mean bond length averages each kind of bond's median. The formation energy is from the elements' crystals, in the same build and at the same cutoff but on their own k-meshes, with no correction. The electrons' responses are plain r²SCAN's. ε∞ and the Born charges are by perturbation theory, on a shifted 2×2×2 mesh. The spectrum is the DFT code's, of independent electrons on a 2×2×2 mesh, with the empty bands raised by HSE06's shift. Tauc's line is fitted where α is 100,000 to 400,000 per cm. The index is at 1550 nm, from that spectrum alone. The index leaves out the defects' absorption, below the Tauc gap or under 0.25 eV in r²SCAN. From that cut up to the foot of the range of Tauc's fit, or to 0.2 eV above the cut if that is higher, ε₂ is capped by a curve of Tauc's form, (1 − cut/E)², which is scaled to meet the spectrum there, so that ε₂ falls to zero with no step. That shape is a choice. The cut, and the share of ε₂ that the cap keeps, are the whole glass's. A nearly gapless cell's index can be a fifth from the others'. In plain r²SCAN this cell's gap is 1.32 eV at Γ, but 1.15 eV on the spectrum's mesh, so a gap at Γ overstates its band gap.", "check_against_measurements": "None of these values has been checked against measurements.", "atoms_in_the_cell": {"S": 10, "Sb": 16, "Se": 71}, "density_g_per_cm3": 4.356, "youngs_modulus_gpa": null, "mean_coordination": 2.165, "mean_bond_length_angstrom": 2.45, "formation_energy_ev_per_atom": -0.016, "static_dielectric_constant": 10.527, "refractive_index": 2.76, "tauc_gap_ev": null, "bulk_modulus_gpa": null, "shear_modulus_gpa": null, "electronic_dielectric_constant": 7.724, "hse06_gap_between_levels_at_gamma_ev": 1.8, "failures": [], "structure_relaxed_by_dft": {"cubic_cell_side_angstrom": 14.426, "positions_angstrom": {"S": [[7.649, 8.597, 4.561], [11.989, 7.004, 11.964], [0.878, 7.601, 13.83], [5.77, 5.818, 5.981], [6.445, 0.934, 10.318], [9.916, 12.429, 1.771], [0.479, 5.33, 11.122], [5.657, 1.654, 14.329], [9.501, 7.506, 9.085], [11.953, 0.221, 0.218]], "Sb": [[11.859, 6.79, 9.5], [0.516, 9.027, 9.795], [4.838, 7.243, 4.172], [3.131, 4.212, 3.585], [8.143, 12.643, 8.788], [12.602, 10.91, 3.488], [3.96, 4.021, 11.046], [3.722, 14.003, 12.514], [3.788, 5.308, 7.265], [8.872, 2.452, 5.569], [3.17, 6.745, 14.05], [0.034, 14.251, 2.699], [14.123, 1.336, 10.138], [4.646, 13.564, 2.384], [4.121, 11.333, 9.831], [0.357, 8.138, 1.744]], "Se": [[6.964, 10.757, 0.699], [9.053, 11.874, 5.47], [14.383, 12.46, 4.549], [10.705, 8.387, 2.648], [14.024, 3.534, 4.435], [11.062, 4.47, 7.004], [7.736, 13.784, 11.126], [10.916, 13.854, 11.192], [5.007, 11.783, 12.226], [9.88, 9.357, 7.93], [9.1, 11.419, 14.387], [2.325, 6.476, 4.686], [0.216, 3.39, 6.706], [11.457, 4.209, 9.315], [9.243, 7.211, 4.484], [7.207, 8.466, 1.184], [12.417, 5.643, 1.047], [2.739, 12.526, 0.93], [7.816, 7.509, 11.855], [8.713, 4.703, 6.877], [8.34, 5.405, 3.134], [6.957, 12.603, 4.669], [2.451, 9.933, 11.259], [0.868, 9.396, 6.083], [12.917, 13.503, 9.93], [6.432, 2.211, 4.624], [0.683, 0.994, 12.533], [12.805, 1.641, 3.805], [1.626, 4.08, 9.696], [9.968, 0.138, 1.319], [10.157, 11.157, 9.483], [9.872, 3.695, 3.415], [2.118, 0.821, 3.826], [6.368, 9.968, 9.769], [13.295, 8.846, 5.001], [2.69, 4.155, 14.176], [1.315, 4.194, 1.658], [6.608, 9.3, 7.483], [9.707, 0.385, 8.373], [13.625, 10.211, 11.709], [2.68, 9.15, 2.543], [5.849, 1.277, 6.691], [8.684, 2.382, 13.096], [5.504, 4.317, 9.027], [13.65, 10.391, 1.148], [4.31, 9.181, 6.867], [11.683, 3.559, 0.4], [7.319, 2.978, 0.496], [11.924, 3.502, 12.451], [11.528, 9.158, 11.678], [11.889, 12.999, 13.239], [3.485, 10.305, 0.671], [7.807, 3.701, 11.392], [2.35, 2.36, 6.883], [10.429, 13.742, 4.943], [5.425, 13.375, 6.252], [6.306, 7.483, 13.665], [14.282, 4.012, 12.755], [6.37, 14.046, 0.46], [4.99, 5.381, 2.248], [1.487, 14.022, 9.256], [0.433, 10.828, 7.902], [4.214, 0.332, 9.998], [3.435, 7.669, 8.419], [3.469, 1.387, 1.923], [11.467, 13.995, 7.067], [9.143, 5.607, 11.996], [10.539, 7.125, 0.774], [3.874, 6.558, 11.53], [1.291, 13.117, 12.188], [1.756, 0.081, 6.943]]}}, "notes_on_the_results": {"why_null": "Values of tauc_gap_ev that aren't known to be sound are left out. Values of youngs_modulus_gpa, bulk_modulus_gpa and shear_modulus_gpa that aren't known to be sound are left out."}, "run_times": ["melt and quench on a learned NEP in LAMMPS, and an anneal on PET-MAD-S 1.6, of which only 4 hot melts are used here, 6 runs (97 to 103 atoms): 959 to 1,343 s each on 4 vCPUs (AMD EPYC).", "r²SCAN+rVV10 dynamics in the DFT code, for one of a quench's four stages, 16 runs (97 to 103 atoms): 233 to 419 s each on one H100.", "r²SCAN+rVV10 relaxation, 4 runs (97 to 103 atoms): 310 to 835 s each on 8 vCPUs (Intel Xeon).", "r²SCAN optical spectrum and HSE06 levels in the DFT code, 4 runs (97 to 103 atoms): 173 to 319 s each on 16 vCPUs (AMD EPYC, Intel Xeon).", "r²SCAN+rVV10 elastic constants in the DFT code, with the ions' moves proposed by the learned potential PET-MAD-S 1.6, 4 runs (97 to 103 atoms): 172 to 453 s each on 16 vCPUs (AMD EPYC, Intel Xeon).", "r²SCAN response to a field in the DFT code, 4 runs (97 to 103 atoms): 22 s each on one H100.", "r²SCAN+rVV10 force constants in the DFT code, along moves proposed by the learned potential PET-MAD-S 1.6, 4 runs (97 to 103 atoms): 117 to 267 s each on 16 vCPUs (AMD EPYC, Intel Xeon)."]}